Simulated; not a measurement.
{"formula": "NaBaAuSnS4", "space_group": "I-4", "property": "Mössbauer parameters", "of": {"nucleus": "119Sn"}, "method": {"name": "r²SCAN+rVV10", "program": "dft", "known_error": "In our tests its isomer shifts missed 27 measured ones by 0.12 mm/s on average, and its splittings were typically a quarter off, and too large for tin(II)."}, "notes": ["The parameters are for atoms at rest. Velocities are for the γ ray of 23.87 keV. The splitting has the sign of eQVzz, for the excited level's tabulated quadrupole moment Q of −132 mb (Stone, IAEA, INDC(NDS)-0833, 2021).", "The isomer shift is against CaSnO₃ or SnO₂, from the density at the nucleus by a straight line that is fitted to the measured shifts of 27 sites. How well it ranks similar crystals hasn't been tested.", "Spin–orbit coupling is left out, which can move the gradients at and beside Au and Sn. In our tests it moved some heavy elements' by next to nothing, and Bi's in Bi₂Se₃ by over half."], "caution": "The crystal's structure or ground state is in some doubt; see the notes after the results.", "structure": {"cell": {"a": 7.066, "c": 8.054}, "sites": [["Na", "2a", 0, 0, 0], ["Ba", "2c", 0, 0.5, 0.25], ["Au", "2b", 0, 0, 0.5], ["Sn", "2d", 0, 0.5, 0.75], ["S", "8g", 0.1886, 0.2919, 0.5815]], "relaxed_in": "r²SCAN+rVV10", "starting_structure": "a calculated one from the Open Quantum Materials Database"}, "values": {"sites": {"Sn": {"isomer_shift_mm_per_s": 1.38, "quadrupole_splitting_mm_per_s": -0.15, "Vzz_1e21_V_per_m2": 1.83, "asymmetry": 0, "Vzz_axis": "along c"}}}, "ground_state": {"method": "r²SCAN+rVV10", "program": "dft", "energy_above_hull_meV_per_atom": 79, "magnetic_order": "none"}, "notes_on_the_results": {"notes": ["By Löwdin's projections, Sn's valence shell holds 1.17 s and 2.00 p electrons, of which the p orbital along the axis of Vzz holds 0.66 electrons, and the two across it 0.67 each on average. These counts move charge from anions to cations, so they compare only between sites with like neighbours, and to about 0.03 electron. In our tests an imbalance of under 0.2 electron followed the gradient poorly. In a few test crystals an s electron was worth about +3.6 mm/s of shift, and a p electron −0.4.", "The remaining notes are on the crystal's structure and ground state.", "At its size, the gap in r²SCAN+rVV10 is typically 20 to 40% too narrow, by our tests, and can be under half the real one."]}, "run_times": {"this_property": ["r²SCAN+rVV10 single point with electric field gradients (8 atoms, 192 k-points): 9 s on 4 vCPUs (AMD EPYC).", "r²SCAN+rVV10 single point (8 atoms, 192 k-points): 12 s on 4 vCPUs (AMD EPYC).", "Together these used 84 vCPU-seconds."]}}